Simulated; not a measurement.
{"formula": "Mg3Ag4Ga", "space_group": "Immm", "property": "orbital make-up of the electronic states", "method": {"name": "r²SCAN, with Löwdin's projections of the states", "program": "our DFT code", "known_error": "In our tests on 61 crystals, our DFT code and VASP agreed within 0.05 eV on a centre and 1 point on a share nine times in ten, but another choice of orbitals often changes a share by 10 to 60% of itself, and typically moves a centre by 0.1 eV, or by 0.3 for an early metal's d and 0.7 for a metal's p."}, "notes": ["Our DFT code projects the states on free atoms' orbitals, made orthogonal by Löwdin's method, and our own script averages over energy, so counts and shares are approximate.", "A shell's centre is the mean energy of the middle 80% of its filled states, over all its element's atoms, and its marks are the means around their 10% and 90% points. Its count includes its share of the bonds, so a formally empty shell has one too.", "Energies are from the Fermi level, and states are counted down to −12 eV, or −17 for Ga 4s and Ga 4p. A shell may have gaps between its marks, so its centre is a mean and needn't be a level. Weight in a distant band can pull a mark far out, and the centre too.", "Densities of states are of both spins, and are converged to about 5%, except beside narrow peaks and in dips. Those at the Fermi level are averaged over about 0.1 eV, so beside a steep edge they take in its tail."], "caution": "Some of these results are doubtful; see the notes after them.", "structure": {"cell": {"a": 3.881, "b": 4.267, "c": 17.189}, "sites": [["Mg", "2a", 0, 0, 0], ["Mg", "4j", 0.5, 0, 0.3691], ["Ag", "4i", 0, 0, 0.2464], ["Ag", "4j", 0.5, 0, 0.1224], ["Ga", "2c", 0.5, 0.5, 0]], "relaxed_in": "r²SCAN", "starting_structure": "a calculated one from the Alexandria database"}, "values": {"filled_shells": {"Ag 4d": {"electrons_per_atom": 9.9, "centre_eV": -5.23, "lower_mark_eV": -6.2, "upper_mark_eV": -4.1}, "Ga 4s": {"electrons_per_atom": 1.7, "centre_eV": -6.22, "lower_mark_eV": -8.6, "upper_mark_eV": -1.8}, "Ga 4p": {"electrons_per_atom": 3.3, "centre_eV": -2.74, "lower_mark_eV": -6.1, "upper_mark_eV": -0.5}}, "states_at_the_fermi_level_per_eV_per_atom": 0.27, "mean_states_per_eV_per_atom_in_ranges_from_the_fermi_level": {"−1.5 to 0 eV": 0.29, "−0.3 to 0 eV": 0.29, "0 to 0.3 eV": 0.25, "0 to 1.5 eV": 0.27}, "shares_at_the_fermi_level_percent": {"Ga 4p": 31, "Ag 4d": 6, "Ga 4s": 3, "the rest": 60}, "states_at_the_fermi_level_per_eV_per_atom_of_its_element": {"Ag 4d": 0.03, "Ga 4s": 0.073, "Ga 4p": 0.65}}, "ground_state": {"method": "r²SCAN", "program": "our DFT code", "energy_above_hull_meV_per_atom": 27, "magnetic_order": "none"}, "notes_on_the_results": {"notes": ["Within 1.5 eV of the Fermi level the density of states, per eV and atom and averaged over about 0.1 eV, is highest (0.31) at −0.85 eV. Within 1.5 eV of the Fermi level it is lowest (0.25) at the upper end of that range.", "The rest of the states lies in shells that aren't named, such as most elements' outer s, or in no orbital, as between the atoms. At the Fermi level it is so large that the named shells are a poor description. Most metals' empty p shells aren't projected on, so their neighbours' counts and shares take in part of that weight.", "The remaining notes are on the crystal's structure and ground state.", "The crystal's relaxation began in space group C2/m with 8 atoms in the primitive cell, and ended within 0.03 Å of the higher symmetry of space group Immm.", "Another structure of this formula, one from Alexandria in space group I4/mmm, lies 22 meV per atom below the crystal."]}, "run_times": {"this_property": ["Our DFT code, r²SCAN single point with density of states (8 atoms, 9×9×9 k-mesh, 17×17×17 k-mesh for the density of states): 48 s on 16 vCPUs (Intel Xeon)."]}}